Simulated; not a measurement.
{"formula": "V2CoRh3", "space_group": "Cmmm", "property": "electric field gradients and quadrupole couplings", "method": {"name": "r²SCAN", "program": "dft", "known_error": "In our tests on 74 crystals, none a known magnet or with a U, 83 quadrupole couplings lay typically 10% from the measured ones, but small ones can be far off, and in four salts with nearly degenerate d orbitals Fe's Mössbauer splittings were mostly 1.6 to 3 times too large."}, "notes": ["The gradients are for atoms at rest. Vzz is the tensor's principal value of largest size. A coupling is the size of eQVzz/h, for the isotope's tabulated quadrupole moment Q (Stone, IAEA, INDC(NDS)-0833, 2021). A site's number counts its element's sites in the structure's order.", "The gradients are those of the magnetic state, whose order, uneven filling of the orbitals or slight distortion can give a site a gradient or an asymmetry that the structure's symmetry forbids. Where it makes a site's atoms differ, the largest is given. An NQR line leaves out the hyperfine field of that order, which would split it.", "The remaining notes are on the crystal's structure and ground state.", "r²SCAN puts the magnetic metals Cr, Fe and Co too low in energy beside many of their compounds, so one that has been made can seem unstable, most of all where that element is among its competing phases.", "r²SCAN can give a metal moments that are too large, or that the real one lacks, and can choose the wrong order."], "caution": "Some of these results are doubtful; see the notes after them.", "structure": {"cell": {"a": 3.788, "b": 11.535, "c": 3.595}, "sites": [["V", "4i", 0, 0.3406, 0], ["Co", "2a", 0, 0, 0], ["Rh", "2c", 0.5, 0, 0.5], ["Rh", "4j", 0, 0.1665, 0.5]], "relaxed_in": "r²SCAN", "starting_structure": "a calculated one from the Alexandria database"}, "values": {"sites": {"V": {"Vzz_1e21_V_per_m2": -0.43, "asymmetry": 0.86, "Vzz_axis": "along b", "isotope": "51V", "quadrupole_coupling_size_MHz": 0.537, "highest_NQR_line_MHz": 0.106}, "Co": {"Vzz_1e21_V_per_m2": 2.86, "asymmetry": 0.5, "isotope": "59Co", "quadrupole_coupling_size_MHz": 29.1, "highest_NQR_line_MHz": 6.07}, "Rh1": {"Vzz_1e21_V_per_m2": -4.73, "asymmetry": 0.75}, "Rh2": {"Vzz_1e21_V_per_m2": 4.28, "asymmetry": 0.69}}}, "ground_state": {"method": "r²SCAN", "program": "dft", "energy_above_hull_meV_per_atom": 17, "magnetic_order": "ferrimagnetic"}, "notes_on_the_results": {"notes": ["By Löwdin's projections, V's d orbitals hold 3.81 electrons, and dxy + dx²−y² − (dxz + dyz)/2 − dz² is −0.03, with z along the axis of Vzz. These counts move charge from anions to cations, so they compare only between sites with like neighbours, and to about 0.03 electron. A positive imbalance makes Vzz more positive, but uneven p orbitals, which aren't counted, often outweigh it.", "At Co, Rh1 and Rh2, a coarser mesh of k-points may change the gradient by up to a quarter, or by 0.04 × 10²¹ V/m² where it is small.", "Where the asymmetry is near 1, Vzz's sign and axis say little."]}, "run_times": {"this_property": ["r²SCAN single point with electric field gradients, 2 runs (6 atoms, spin-polarised): 58 s (2,304 k-points) and 2.0 min (4,800 k-points) on 16 vCPUs (AMD EPYC).", "r²SCAN single point (6 atoms, 1,080 k-points, spin-polarised): 1.9 min on 4 vCPUs (AMD EPYC).", "Together these used 55 vCPU-minutes."]}}